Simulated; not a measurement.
{"formula": "Mo2P", "space_group": "P2_1/m", "property": "relaxed structure and formation energy", "method": {"name": "r²SCAN", "program": "dft", "known_error": "On compounds other than oxides and halides in our tests, it missed measured formation enthalpies by 0.06 eV per atom and volumes by 1.6% on average. Its competing phases and elements may have used any of our builds. Put on one zero, their energies agreed within 0.13 meV per atom in nine of ten, but about one magnetic run in fifty ended in another state."}, "notes": ["A learned potential took the relaxation's first steps, and DFT finished it. No distortion of lower symmetry was looked for, except any that an order of spins or orbitals brings, so the crystal may be unstable against one.", "The hull is built from a list of measured and predicted phases of these elements, in the same method. Most of those were relaxed by a learned potential and then loosely by DFT, which in a few left the potential's cell as it was.", "In our tests the cohesive energies of 22 transition metals missed by 0.4 eV per atom on average, and a compound carries its elements' errors in proportion.", "The states at the Fermi level are averaged over about 0.1 eV.", "A label such as Mo1 counts that element's sites, in the structure's order.", "The formation energy is relative to bcc Mo and black P (measured enthalpies usually start from red P or else from white P, which lies higher)."], "values": {"formation_energy_eV_per_atom": -0.462, "energy_above_hull_meV_per_atom": 12, "cohesive_energy_eV_per_atom": 5.34, "band_gap_eV": 0.0, "states_at_fermi_level_per_eV_per_atom": 0.5, "unenhanced_sommerfeld_coefficient_mJ_per_K2_per_mol_of_atoms": 1.17, "density_g_per_cm3": 8.32, "volume_Å3_per_atom": 14.82, "magnetic_order": "none", "dimensions_of_bonding": 3, "is_polar": false, "nearest_neighbours_Å": {"Mo–P": 2.4}, "neighbours": {"Mo1": "3 P (1 at 2.40 and 2 at 2.43 Å) and 10 Mo at 2.77 to 3.25 Å", "Mo2": "4 P (1 at 2.40, 2 at 2.42 and 1 at 2.59 Å) and 10 Mo at 2.84 to 3.25 Å", "P": "7 Mo at 2.40 to 2.59 Å"}, "lowest_mixture_of_other_formulas": [{"formula": "Mo3P", "space_group": "I-42m", "share_of_atoms": 0.667, "formation_energy_eV_per_atom": -0.357, "structure_is_from": "the Materials Project"}, {"formula": "MoP", "space_group": "P-6m2", "share_of_atoms": 0.333, "formation_energy_eV_per_atom": -0.709, "structure_is_from": "the Materials Project"}], "energy_above_that_mixture_meV_per_atom": 12}, "structure": {"cell": {"a": 4.709, "b": 3.173, "c": 6.314, "beta": 109.49}, "sites": [["Mo", "2e", 0.1947, 0.25, 0.4316], ["Mo", "2e", 0.1947, 0.25, 0.9174], ["P", "2e", 0.6106, 0.25, 0.7779]], "relaxed_in": "r²SCAN", "before_relaxation": {"source": "a calculated one from the Open Quantum Materials Database", "space_group": "P2_1/m", "cell": {"a": 4.729, "b": 3.17, "c": 6.362, "beta": 109.57}, "sites": [["Mo", "2e", 0.195, 0.25, 0.4326], ["Mo", "2e", 0.1959, 0.25, 0.9169], ["P", "2e", 0.6106, 0.25, 0.778]]}}, "notes_on_the_results": {"notes": ["Through its 3 P, Mo1 shares edges with 3 Mo, and corners with 12 Mo (Mo–P–Mo 69 to 139°). Through its 4 P, Mo2 shares edges with 5 Mo, and corners with 14 Mo (Mo–P–Mo 69 to 141°).", "Learned potentials relaxed some other structures of this formula and put them higher, and DFT didn't calculate them. The nearest is in space group Imm2, and is estimated to lie about 65 meV per atom higher.", "The relaxed crystal is itself among the listed phases, one from OQMD.", "No lower state came from starting with parallel spins."]}, "run_times": {"relaxation_and_ground_state": ["The learned potential PET-MAD, first guess at the structure, which DFT may not use (6 atoms): 12 s on 4 vCPUs (AMD EPYC).", "r²SCAN single point, 5 runs (6 atoms): from 7 s (336 k-points, light settings) to 17 s (972 k-points) on 4 vCPUs (AMD EPYC), summing to 53 s.", "r²SCAN relaxation, 2 runs (6 atoms, 5 steps): 6 s (420 k-points) and 13 s (972 k-points) on 16 vCPUs (AMD EPYC).", "r²SCAN single point with band energies (6 atoms, 490 k-points, bands at 638 k-points): 11 s on 16 vCPUs (AMD EPYC).", "Together these used 12 vCPU-minutes."]}}